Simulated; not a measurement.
{"formula": "MgPd7Si2", "space_group": "I4/mmm", "property": "electric field gradients and quadrupole couplings", "method": {"name": "r²SCAN", "program": "our DFT code", "known_error": "In our tests on 74 crystals, 83 quadrupole couplings of various elements lay typically 10% from the measured ones, and within 25% four times in five, though small ones can be far off."}, "notes": ["The gradients are for atoms at rest. Vzz is the tensor's principal value of largest size. A coupling is the size of eQVzz/h, for the isotope's tabulated quadrupole moment Q (Stone, IAEA, INDC(NDS)-0833, 2021). A site's number counts its element's sites in the structure's order."], "caution": "Some of these results are doubtful; see the notes after them.", "values": {"sites": {"Mg": {"Vzz_1e21_V_per_m2": 0.0}, "Pd1": {"Vzz_1e21_V_per_m2": -6.1, "asymmetry": 0.0, "isotope": "105Pd", "quadrupole_coupling_size_MHz": 97.3, "highest_NQR_line_MHz": 29.2}, "Pd2": {"Vzz_1e21_V_per_m2": -1.7, "asymmetry": 0.0, "isotope": "105Pd", "quadrupole_coupling_size_MHz": 27.2, "highest_NQR_line_MHz": 8.15}, "Pd3": {"Vzz_1e21_V_per_m2": -1.97, "asymmetry": 0.67, "isotope": "105Pd", "quadrupole_coupling_size_MHz": 31.5, "highest_NQR_line_MHz": 8.79}, "Si": {"Vzz_1e21_V_per_m2": 0.21, "asymmetry": 0.0}}}, "structure": {"cell": {"a": 3.963, "c": 19.414}, "sites": [["Mg", "2a", 0, 0, 0], ["Pd", "2b", 0, 0, 0.5], ["Pd", "4d", 0, 0.5, 0.25], ["Pd", "8g", 0, 0.5, 0.1038], ["Si", "4e", 0, 0, 0.327]], "relaxed_in": "r²SCAN", "starting_structure": "a calculated one from the Alexandria database"}, "ground_state": {"method": "r²SCAN", "program": "our DFT code", "energy_above_hull_meV_per_atom": 14, "magnetic_order": "none"}, "notes_on_the_results": {"notes": ["At Mg, Vzz is under 0.005 in size, and is counted as zero.", "The gradient at Pd1, Pd2 and Pd3 is what is left of large parts that cancel. In our repeats of gradients over 0.3 × 10²¹ V/m² that passed our other checks, our DFT code's and VASP's sizes differed by over a quarter at 3 of 36 sites of Pd and 12 of 55 of Pt.", "At Pd1, Pd2, Pd3 and Si, a coarser mesh of k-points may change the gradient by up to a quarter, or by 0.04 × 10²¹ V/m² where it is small."]}, "run_times": {"this_property": ["Our DFT code, r²SCAN single point with electric field gradients, 2 runs (10 atoms): 12 s (1,600 k-points) and 14 s (2,700 k-points) on 16 vCPUs (AMD EPYC)."]}}